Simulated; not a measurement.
{"material": "amorphous Zn₃₄In₃₀Zr₂₅Ga₁₁ oxide", "nominal_atomic_percent": {"Ga": 4.48, "In": 12.22, "O": 59.27, "Zn": 13.85, "Zr": 10.18}, "how_its_cells_were_made": "The learned potential PET-MAD-S 1.6 cooled 6 melts of about 100 atoms (starting temperature 3600 to 4200 K) at 80 to 270 K/ps, with its pressure corrected to DFT's, to 45% of their starting temperature, and then to 300 K in a few ps. VASP, in r²SCAN+rVV10 without spin, then relaxed each glass's atoms and volume at 0 K. Springs kept the hot anions from pairing. So fast a quench leaves more disorder than a real glass has, and the composition may really crystallise or unmix.", "cell": "Number 6 of 6. One cell's values scatter about the glass's.", "atoms_in_the_cell": {"Ga": 5, "In": 11, "O": 57, "Zn": 13, "Zr": 10}, "structure": {"method": "A learned potential's quench, last relaxed in r²SCAN+rVV10 by our DFT code.", "cubic_cell_side_angstrom": 10.72, "positions_angstrom": {"Ga": [[6.61, 10.48, 9.71], [7.23, 5.42, 6.32], [1.38, 9.39, 10.41], [3.0, 7.78, 2.88], [3.95, 9.81, 8.44]], "In": [[7.28, 2.19, 1.14], [9.14, 8.84, 9.4], [6.31, 2.28, 4.5], [6.88, 9.51, 6.69], [10.48, 7.15, 1.69], [2.65, 6.19, 0.12], [4.56, 4.87, 4.61], [1.06, 0.82, 7.67], [10.04, 2.53, 2.81], [1.21, 10.19, 3.81], [8.97, 7.84, 4.49]], "O": [[8.39, 0.1, 9.45], [4.07, 7.05, 1.47], [9.79, 4.02, 8.66], [2.17, 7.94, 7.31], [1.81, 2.77, 6.98], [4.95, 3.31, 3.11], [7.34, 0.56, 5.13], [0.39, 10.62, 0.71], [7.36, 8.5, 3.13], [2.71, 9.47, 2.03], [7.18, 7.08, 5.55], [2.58, 4.17, 4.2], [5.78, 1.12, 10.72], [5.16, 0.07, 2.95], [7.16, 8.62, 8.66], [3.46, 4.47, 1.16], [10.61, 3.65, 4.52], [1.68, 4.79, 9.55], [2.78, 8.95, 4.57], [0.13, 7.25, 5.35], [3.13, 9.91, 10.07], [9.31, 2.55, 0.68], [4.09, 3.11, 8.5], [0.38, 9.73, 8.8], [0.64, 10.24, 5.94], [3.04, 0.2, 7.35], [7.03, 5.71, 8.15], [1.19, 7.65, 0.16], [8.89, 9.26, 6.13], [8.98, 4.94, 6.27], [1.2, 5.11, 6.5], [4.14, 5.89, 9.36], [6.55, 6.6, 0.28], [7.88, 0.31, 1.77], [6.23, 4.09, 5.58], [9.55, 6.03, 3.42], [5.25, 9.13, 5.47], [3.97, 5.72, 6.54], [4.5, 1.69, 5.47], [1.57, 6.55, 2.88], [4.14, 6.88, 4.19], [5.63, 0.07, 8.12], [0.72, 1.91, 9.53], [9.9, 7.35, 8.23], [10.11, 5.42, 0.65], [10.4, 8.79, 3.09], [3.45, 1.6, 0.93], [4.69, 8.21, 7.93], [10.16, 0.67, 3.61], [9.04, 8.43, 0.69], [6.32, 5.7, 3.12], [6.14, 3.76, 0.42], [2.4, 1.29, 3.69], [5.77, 9.25, 0.19], [1.05, 3.02, 1.6], [9.95, 1.67, 6.83], [7.91, 3.0, 3.12]], "Zn": [[2.57, 2.37, 5.29], [8.06, 4.91, 3.33], [7.16, 8.23, 1.2], [4.71, 2.74, 10.25], [1.62, 1.4, 0.44], [4.13, 10.6, 4.63], [5.97, 7.58, 4.08], [9.02, 5.72, 8.3], [9.81, 1.03, 10.2], [4.48, 1.61, 7.39], [9.55, 10.12, 1.92], [7.05, 10.41, 3.38], [9.4, 0.4, 5.46]], "Zr": [[10.42, 3.58, 6.7], [4.34, 10.41, 1.17], [5.38, 5.34, 1.4], [0.01, 3.9, 10.43], [0.32, 8.44, 6.91], [2.84, 4.6, 7.88], [3.71, 7.78, 6.12], [0.77, 5.5, 4.49], [5.86, 6.95, 9.14], [2.99, 2.97, 2.47]]}}, "density": {"method": "The volume that VASP's r²SCAN+rVV10 gave after the learned potential's quench.", "known_error": "It was 4% from the measured density (root mean square) in 45 oxide glasses and dense films.", "g_per_cm3": 5.78}, "thermal_conductivity": {"method": "Calculated by the harmonic theory of Allen and Feldman, in r²SCAN+rVV10 without spin, by our plane-wave PAW DFT code. That relaxed the cell's atoms again at its volume, to 0.003 eV/Å, and found its force constants by perturbation theory, at 500 eV and Γ. They were interpolated to 4×4×4 wavevectors, with the long-ranged forces of the Born charges. A mode's diffusivity sums its couplings to the others by the heat flux, and we gave that sum's delta function a Gaussian's standard deviation of 1.1 meV, which is four spacings of the lower half of the modes. The modes have Bose–Einstein statistics, and the structure is frozen at every temperature. Anharmonicity, the long free paths of sound waves, any electrons' heat and a film's interfaces are left out.", "known_error": "It usually reads low, and it failed its check on films. For about 55 bulk oxide glasses at room temperature, it gave a median 0.8 of the measured value, and 0.65 to 1.1 for eight in ten. About a quarter of those were measured as diffusivities, which we multiplied by our own heat capacities. For 19 oxide and nitride films the median was 0.8 too, but that range was 0.5 to 1.6, and it predicted the changes between one laboratory's films no better than assuming none. In–Zn and In–Ga–Zn oxides read 0.45 to 0.75, and no oxide of Hf or Zr could be checked. Other temperatures are nearly unchecked, and the cold values can be much lower still, as Si₃N₄'s was at 100 K.", "at_300_k_w_per_m_k": 0.821, "along_x_y_and_z_at_300_k_w_per_m_k": [0.819, 0.844, 0.801], "by_temperature_w_per_m_k": {"100 K": 0.456, "150 K": 0.604, "200 K": 0.705, "250 K": 0.774, "300 K": 0.821, "400 K": 0.879, "500 K": 0.91, "600 K": 0.928}}, "dielectric_response": {"method": "Perturbation theory in r²SCAN+rVV10 by our DFT code, on a shifted 2×2×2 mesh, with the ions' part from the harmonic modes at Γ. One soft mode can dominate that part in a cell.", "known_error": "These weren't themselves checked against measurements. In 356 oxide cells both constants were a median 2% above those of a method in VASP, whose static constant erred by about 25% against measured oxides. That one was 1.6 to 1.8 times too high for five of nine films with much La or Zr, and only 0.4 to 0.6 of the four highest measured constants, those of Nb₂O₅, SrTa₂O₆, LaLuO₃ and a bismuth borate.", "electronic_dielectric_constant": 4.19, "static_dielectric_constant": 17.6, "mean_born_charges_e": {"Ga": 2.99, "In": 3.32, "O": -2.26, "Zn": 2.11, "Zr": 5.01}}, "notes_on_the_results": {"remarks": ["2 of the 6 melts showed Bragg peaks at first, and ended amorphous only when cooled again, faster."]}, "run_times": ["r²SCAN+rVV10 relaxation, perturbation theory with a field and Allen–Feldman sums in our DFT code (96 atoms): 533 s on 16 vCPUs (AMD EPYC)."]}